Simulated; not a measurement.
{"material": "amorphous Ti₀.₈B₀.₂O₁.₃₈N₀.₃₅ on GaN", "family": "amorphous insulators on GaN and silicon carbide", "design": {"channel": "GaN", "host": "Ti", "guest": "B", "share": 0.2, "nitrogen": 0.2}, "what": "one periodic stack of amorphous Ti₀.₈B₀.₂O₁.₃₈N₀.₃₅ and GaN(0001), with two interfaces", "formula": "Ga120Ti36B9H18N137O69", "method": "Quenched from the melt with the learned potential PET-MAD, and partly relaxed in r²SCAN with the channel's inner planes held. The barriers use this stack's line-up, HSE06 edges for the channel, and dielectric-dependent PBE0 edges for the vibrating glass. The channel is two mirrored halves, whose backs are capped with hydrogen and face each other across a gap.", "check_against_measurements": {"summary": "Barriers for holes were compared with 18 photoemission values from three groups, mostly of simple oxides on GaN. A change of insulator within one group's values was 0.63 eV off, against 1.03 eV for predicting no change, but among the metal oxides alone it was hardly better than predicting no change. Barriers for electrons failed the same check (1.6 eV off, no better than no change), and oxynitrides, the interface's own dipole and the other properties are unchecked.", "properties": {"barrier for holes": {"bar": "missed, with an error in a change of 0.63 eV, where 0.5 was allowed and predicting no change gives 1.03", "least_change_taken_as_resolved": "0.65 eV"}}, "failed": {"barrier for electrons": "an error in a change of 1.63 eV, against a bar of 0.50 and 1.60 for predicting no change"}}, "known_limit": "Against 12 measured cases on GaN and SiC, ten of this method's conduction edges were within about 0.8 eV, as often high as low. MgO's was about 3 eV too low, and that of an oxide of Al and Ti 1.5 eV too high. So a change in the barrier for electrons between insulators was no better than predicting none.", "caveats": ["By our own rule, a cell is partly crystallised if its cations' strongest Bragg peak is over half a perfect crystal's. Glassy ones have 0.15 to 0.4 of it, and some lie between.", "The hybrid's gaps of these glasses can miss those of real films by about 2 eV either way. Silica's is 9.9 eV against a measured 8.9 (Afanas'ev and Stesmans, 2000), and MgO's barriers on GaN are 2.3 eV for holes and 0.1 for electrons, against a measured 1.2 and 2.8 (Supardan and colleagues, 2019)."], "against_photoemission": "This very pair wasn't compared. In the check's TiO₂ on GaN, the insulator's conduction edge over the channel's valence edge is 0.53 eV above one group's measured value, and the barrier for holes is 0.34 eV above one group's measured value. Nitrogen moves the valence edge, and this design may miss by another amount.", "quench_ps": 14.4, "partly_crystallised": false, "strongest_bragg_peak_of_the_cations": 0.166, "barriers_ev": {"electrons": 0.248, "holes": 0.572}, "r2scan_gap_at_one_k_point_ev": 2.012, "largest_force_left_ev_angstrom": 0.116, "structure_from_learned_potential": {"lattice_angstrom": [[9.567, 5.524, 0.0], [-9.567, 5.524, 0.0], [0.0, 0.0, 46.077]], "sites_fractional": [["Ga", 0.9994, 0.5032, 0.6073], ["Ga", 0.1669, 0.8365, 0.6096], ["Ga", 0.9953, 0.0019, 0.6111], ["Ga", 0.1633, 0.3298, 0.607], ["Ga", 0.3263, 0.663, 0.6079], ["Ga", 0.33, 0.1658, 0.6083], ["Ga", 0.4945, 0.5011, 0.6066], ["Ga", 0.6653, 0.8359, 0.6063], ["Ga", 0.502, 0.0074, 0.607], ["Ga", 0.6648, 0.338, 0.6109], ["Ga", 0.8297, 0.6671, 0.6121], ["Ga", 0.8326, 0.1728, 0.6106], ["N", 0.1643, 0.6712, 0.5944], ["N", 0.3313, 0.0019, 0.5944], ["N", 0.1621, 0.1614, 0.5947], ["N", 0.3289, 0.4982, 0.593], ["N", 0.4958, 0.8337, 0.5957], ["N", 0.4966, 0.3326, 0.5951], ["N", 0.6651, 0.6665, 0.5952], ["N", 0.8335, 0.0065, 0.5952], ["N", 0.6693, 0.1753, 0.5949], ["N", 0.8297, 0.5037, 0.5957], ["N", 0.9961, 0.8343, 0.5973], ["N", 0.9997, 0.3354, 0.5944], ["Ga", 0.1662, 0.6674, 0.5524], ["Ga", 0.3325, 0.0001, 0.5524], ["Ga", 0.1659, 0.1653, 0.5525], ["Ga", 0.3326, 0.4995, 0.5516], ["Ga", 0.499, 0.8331, 0.5526], ["Ga", 0.4999, 0.3326, 0.5527], ["Ga", 0.6674, 0.6662, 0.5526], ["Ga", 0.8349, 0.0023, 0.5528], ["Ga", 0.6682, 0.169, 0.5528], ["Ga", 0.8321, 0.5006, 0.5532], ["Ga", 0.9992, 0.8333, 0.5539], ["Ga", 0.9996, 0.3333, 0.5525], ["N", 0.0, 0.5, 0.5387], ["N", 0.1667, 0.8333, 0.5387], ["N", 0.0, 0.0, 0.5387], ["N", 0.1667, 0.3333, 0.5387], ["N", 0.3333, 0.6667, 0.5387], ["N", 0.3333, 0.1667, 0.5387], ["N", 0.5, 0.5, 0.5387], ["N", 0.6667, 0.8333, 0.5387], ["N", 0.5, 0.0, 0.5387], ["N", 0.6667, 0.3333, 0.5387], ["N", 0.8333, 0.6667, 0.5387], ["N", 0.8333, 0.1667, 0.5387], ["Ga", 0.0, 0.5, 0.4962], ["Ga", 0.1667, 0.8333, 0.4962], ["Ga", 0.0, 0.0, 0.4962], ["Ga", 0.1667, 0.3333, 0.4962], ["Ga", 0.3333, 0.6667, 0.4962], ["Ga", 0.3333, 0.1667, 0.4962], ["Ga", 0.5, 0.5, 0.4962], ["Ga", 0.6667, 0.8333, 0.4962], ["Ga", 0.5, 0.0, 0.4962], ["Ga", 0.6667, 0.3333, 0.4962], ["Ga", 0.8333, 0.6667, 0.4962], ["Ga", 0.8333, 0.1667, 0.4962], ["N", 0.1667, 0.6667, 0.4823], ["N", 0.3333, 1.0, 0.4823], ["N", 0.1667, 0.1667, 0.4823], ["N", 0.3333, 0.5, 0.4823], ["N", 0.5, 0.8333, 0.4823], ["N", 0.5, 0.3333, 0.4823], ["N", 0.6667, 0.6667, 0.4823], ["N", 0.8333, 1.0, 0.4823], ["N", 0.6667, 0.1667, 0.4823], ["N", 0.8333, 0.5, 0.4823], ["N", 0.0, 0.8333, 0.4823], ["N", 1.0, 0.3333, 0.4823], ["Ga", 0.1667, 0.6667, 0.4398], ["Ga", 0.3333, 1.0, 0.4398], ["Ga", 0.1667, 0.1667, 0.4398], ["Ga", 0.3333, 0.5, 0.4398], ["Ga", 0.5, 0.8333, 0.4398], ["Ga", 0.5, 0.3333, 0.4398], ["Ga", 0.6667, 0.6667, 0.4398], ["Ga", 0.8333, 1.0, 0.4398], ["Ga", 0.6667, 0.1667, 0.4398], ["Ga", 0.8333, 0.5, 0.4398], ["Ga", 0.0, 0.8333, 0.4398], ["Ga", 1.0, 0.3333, 0.4398], ["N", 0.0, 0.5, 0.4259], ["N", 0.1667, 0.8333, 0.4259], ["N", 0.0, 0.0, 0.4259], ["N", 0.1667, 0.3333, 0.4259], ["N", 0.3333, 0.6667, 0.4259], ["N", 0.3333, 0.1667, 0.4259], ["N", 0.5, 0.5, 0.4259], ["N", 0.6667, 0.8333, 0.4259], ["N", 0.5, 0.0, 0.4259], ["N", 0.6667, 0.3333, 0.4259], ["N", 0.8333, 0.6667, 0.4259], ["N", 0.8333, 0.1667, 0.4259], ["Ga", 0.0, 0.5, 0.3835], ["Ga", 0.1667, 0.8333, 0.3835], ["Ga", 0.0, 0.0, 0.3835], ["Ga", 0.1667, 0.3333, 0.3835], ["Ga", 0.3333, 0.6667, 0.3835], ["Ga", 0.3333, 0.1667, 0.3835], ["Ga", 0.5, 0.5, 0.3835], ["Ga", 0.6667, 0.8333, 0.3835], ["Ga", 0.5, 0.0, 0.3835], ["Ga", 0.6667, 0.3333, 0.3835], ["Ga", 0.8333, 0.6667, 0.3835], ["Ga", 0.8333, 0.1667, 0.3835], ["N", 0.1667, 0.6667, 0.3696], ["N", 0.3333, 1.0, 0.3696], ["N", 0.1667, 0.1667, 0.3696], ["N", 0.3333, 0.5, 0.3696], ["N", 0.5, 0.8333, 0.3696], ["N", 0.5, 0.3333, 0.3696], ["N", 0.6667, 0.6667, 0.3696], ["N", 0.8333, 1.0, 0.3696], ["N", 0.6667, 0.1667, 0.3696], ["N", 0.8333, 0.5, 0.3696], ["N", 0.0, 0.8333, 0.3696], ["N", 1.0, 0.3333, 0.3696], ["H", 0.3333, 1.0, 0.3474], ["H", 0.1667, 0.1667, 0.3474], ["H", 0.3333, 0.5, 0.3474], ["H", 0.5, 0.8333, 0.3474], ["H", 0.6667, 0.6667, 0.3474], ["H", 0.6667, 0.1667, 0.3474], ["H", 0.8333, 0.5, 0.3474], ["H", 0.0, 0.8333, 0.3474], ["H", 1.0, 0.3333, 0.3474], ["Ga", 0.0009, 0.4988, 0.9999], ["Ga", 0.1669, 0.8349, 0.9977], ["Ga", 0.9949, 0.9929, 0.0007], ["Ga", 0.1669, 0.3293, 0.0011], ["Ga", 0.3319, 0.6618, 0.9999], ["Ga", 0.3318, 0.1637, 0.0032], ["Ga", 0.5006, 0.4952, 0.0001], ["Ga", 0.6663, 0.8284, 0.0006], ["Ga", 0.5019, 0.9976, 0.999], ["Ga", 0.6639, 0.3296, 0.0028], ["Ga", 0.8384, 0.6604, 0.9987], ["Ga", 0.8331, 0.163, 0.9994], ["N", 0.1673, 0.6676, 0.0124], ["N", 0.3346, 0.9965, 0.0135], ["N", 0.1606, 0.1601, 0.0147], ["N", 0.3344, 0.4975, 0.0144], ["N", 0.4979, 0.8297, 0.0135], ["N", 0.4983, 0.3317, 0.0157], ["N", 0.6706, 0.6612, 0.0131], ["N", 0.8298, 0.9965, 0.0141], ["N", 0.6671, 0.1631, 0.0137], ["N", 0.8345, 0.4946, 0.0145], ["N", 0.0012, 0.8291, 0.0143], ["N", 1.0, 0.3317, 0.0132], ["Ga", 0.1669, 0.6675, 0.0557], ["Ga", 0.3334, 0.9986, 0.0561], ["Ga", 0.1653, 0.1656, 0.0568], ["Ga", 0.334, 0.5, 0.0565], ["Ga", 0.4997, 0.833, 0.056], ["Ga", 0.4999, 0.3339, 0.0573], ["Ga", 0.6677, 0.6657, 0.0558], ["Ga", 0.8329, 0.9996, 0.0563], ["Ga", 0.6667, 0.1656, 0.0563], ["Ga", 0.834, 0.5002, 0.0566], ["Ga", 0.0004, 0.8325, 0.0561], ["Ga", 0.9998, 0.3332, 0.056], ["N", 0.0, 0.5, 0.0703], ["N", 0.1667, 0.8333, 0.0703], ["N", 0.0, 0.0, 0.0703], ["N", 0.1667, 0.3333, 0.0703], ["N", 0.3333, 0.6667, 0.0703], ["N", 0.3333, 0.1667, 0.0703], ["N", 0.5, 0.5, 0.0703], ["N", 0.6667, 0.8333, 0.0703], ["N", 0.5, 0.0, 0.0703], ["N", 0.6667, 0.3333, 0.0703], ["N", 0.8333, 0.6667, 0.0703], ["N", 0.8333, 0.1667, 0.0703], ["Ga", 0.0, 0.5, 0.1127], ["Ga", 0.1667, 0.8333, 0.1127], ["Ga", 0.0, 0.0, 0.1127], ["Ga", 0.1667, 0.3333, 0.1127], ["Ga", 0.3333, 0.6667, 0.1127], ["Ga", 0.3333, 0.1667, 0.1127], ["Ga", 0.5, 0.5, 0.1127], ["Ga", 0.6667, 0.8333, 0.1127], ["Ga", 0.5, 0.0, 0.1127], ["Ga", 0.6667, 0.3333, 0.1127], ["Ga", 0.8333, 0.6667, 0.1127], ["Ga", 0.8333, 0.1667, 0.1127], ["N", 0.1667, 0.6667, 0.1266], ["N", 0.3333, 1.0, 0.1266], ["N", 0.1667, 0.1667, 0.1266], ["N", 0.3333, 0.5, 0.1266], ["N", 0.5, 0.8333, 0.1266], ["N", 0.5, 0.3333, 0.1266], ["N", 0.6667, 0.6667, 0.1266], ["N", 0.8333, 1.0, 0.1266], ["N", 0.6667, 0.1667, 0.1266], ["N", 0.8333, 0.5, 0.1266], ["N", 0.0, 0.8333, 0.1266], ["N", 1.0, 0.3333, 0.1266], ["Ga", 0.1667, 0.6667, 0.1691], ["Ga", 0.3333, 1.0, 0.1691], ["Ga", 0.1667, 0.1667, 0.1691], ["Ga", 0.3333, 0.5, 0.1691], ["Ga", 0.5, 0.8333, 0.1691], ["Ga", 0.5, 0.3333, 0.1691], ["Ga", 0.6667, 0.6667, 0.1691], ["Ga", 0.8333, 1.0, 0.1691], ["Ga", 0.6667, 0.1667, 0.1691], ["Ga", 0.8333, 0.5, 0.1691], ["Ga", 0.0, 0.8333, 0.1691], ["Ga", 1.0, 0.3333, 0.1691], ["N", 0.0, 0.5, 0.183], ["N", 0.1667, 0.8333, 0.183], ["N", 0.0, 0.0, 0.183], ["N", 0.1667, 0.3333, 0.183], ["N", 0.3333, 0.6667, 0.183], ["N", 0.3333, 0.1667, 0.183], ["N", 0.5, 0.5, 0.183], ["N", 0.6667, 0.8333, 0.183], ["N", 0.5, 0.0, 0.183], ["N", 0.6667, 0.3333, 0.183], ["N", 0.8333, 0.6667, 0.183], ["N", 0.8333, 0.1667, 0.183], ["Ga", 0.0, 0.5, 0.2255], ["Ga", 0.1667, 0.8333, 0.2255], ["Ga", 0.0, 0.0, 0.2255], ["Ga", 0.1667, 0.3333, 0.2255], ["Ga", 0.3333, 0.6667, 0.2255], ["Ga", 0.3333, 0.1667, 0.2255], ["Ga", 0.5, 0.5, 0.2255], ["Ga", 0.6667, 0.8333, 0.2255], ["Ga", 0.5, 0.0, 0.2255], ["Ga", 0.6667, 0.3333, 0.2255], ["Ga", 0.8333, 0.6667, 0.2255], ["Ga", 0.8333, 0.1667, 0.2255], ["N", 0.1667, 0.6667, 0.2394], ["N", 0.3333, 1.0, 0.2394], ["N", 0.1667, 0.1667, 0.2394], ["N", 0.3333, 0.5, 0.2394], ["N", 0.5, 0.8333, 0.2394], ["N", 0.5, 0.3333, 0.2394], ["N", 0.6667, 0.6667, 0.2394], ["N", 0.8333, 1.0, 0.2394], ["N", 0.6667, 0.1667, 0.2394], ["N", 0.8333, 0.5, 0.2394], ["N", 0.0, 0.8333, 0.2394], ["N", 1.0, 0.3333, 0.2394], ["H", 0.3333, 1.0, 0.2615], ["H", 0.1667, 0.1667, 0.2615], ["H", 0.3333, 0.5, 0.2615], ["H", 0.5, 0.8333, 0.2615], ["H", 0.6667, 0.6667, 0.2615], ["H", 0.6667, 0.1667, 0.2615], ["H", 0.8333, 0.5, 0.2615], ["H", 0.0, 0.8333, 0.2615], ["H", 1.0, 0.3333, 0.2615], ["N", 0.8807, 0.741, 0.7929], ["O", 0.8414, 0.1573, 0.9595], ["O", 0.051, 0.2251, 0.8509], ["Ti", 0.8093, 0.8693, 0.8015], ["Ti", 0.6529, 0.3399, 0.9265], ["B", 0.5142, 0.0618, 0.9339], ["Ti", 0.1595, 0.4971, 0.9315], ["O", 0.9546, 0.9459, 0.962], ["O", 0.3256, 0.1815, 0.6501], ["O", 0.8259, 0.6808, 0.6536], ["Ti", 0.8675, 0.1433, 0.7797], ["B", 0.9988, 0.3056, 0.8397], ["O", 0.4294, 0.2598, 0.7607], ["B", 0.9263, 0.6844, 0.816], ["N", 0.1032, 0.4009, 0.6953], ["O", 0.8388, 0.2008, 0.65], ["O", 0.3836, 0.6108, 0.698], ["Ti", 0.8045, 0.8364, 0.6718], ["B", 0.5864, 0.1419, 0.7796], ["N", 0.0384, 0.655, 0.8101], ["N", 0.2154, 0.6285, 0.9053], ["O", 0.9231, 0.269, 0.8143], ["N", 0.7688, 0.8796, 0.8425], ["N", 0.3769, 0.0267, 0.9207], ["N", 0.3587, 0.4592, 0.749], ["Ti", 0.1314, 0.5805, 0.8311], ["O", 0.4791, 0.4895, 0.9583], ["O", 0.5944, 0.4494, 0.6989], ["O", 0.5125, 0.9264, 0.8144], ["N", 0.7212, 0.942, 0.7742], ["O", 0.1553, 0.2954, 0.647], ["O", 0.644, 0.3428, 0.9638], ["Ti", 0.705, 0.8473, 0.7286], ["N", 0.3275, 0.3528, 0.6945], ["B", 0.742, 0.5256, 0.8485], ["Ti", 0.0406, 0.0311, 0.752], ["O", 0.3803, 0.0681, 0.8601], ["O", 0.7871, 0.0313, 0.8973], ["O", 0.2892, 0.4372, 0.9116], ["Ti", 0.4852, 0.5328, 0.7144], ["N", 0.9788, 0.0439, 0.7965], ["O", 0.4725, 0.695, 0.7846], ["Ti", 0.8919, 0.8288, 0.8647], ["Ti", 0.0509, 0.5442, 0.7221], ["O", 0.523, 0.8415, 0.7322], ["Ti", 0.2925, 0.5664, 0.7731], ["N", 0.8622, 0.6633, 0.845], ["O", 0.2722, 0.9265, 0.807], ["O", 0.3231, 0.6321, 0.9591], ["Ti", 0.1626, 0.2855, 0.8905], ["Ti", 0.1082, 0.111, 0.8282], ["B", 0.2717, 0.9444, 0.9389], ["O", 0.4852, 0.4601, 0.8089], ["O", 0.2026, 0.8511, 0.6486], ["O", 0.0072, 0.1979, 0.7526], ["O", 0.4994, 0.8598, 0.6702], ["Ti", 0.9372, 0.3574, 0.6713], ["N", 0.1647, 0.8631, 0.9557], ["O", 0.1969, 0.695, 0.7064], ["O", 0.7459, 0.4139, 0.8362], ["Ti", 0.2639, 0.462, 0.6678], ["Ti", 0.8273, 0.1776, 0.9225], ["O", 0.0048, 0.5084, 0.9577], ["O", 0.5164, 0.711, 0.9057], ["Ti", 0.4912, 0.6563, 0.9429], ["O", 0.4798, 0.3122, 0.9104], ["O", 0.2041, 0.5016, 0.8072], ["O", 0.5397, 0.1849, 0.8042], ["Ti", 0.3481, 0.1551, 0.8918], ["O", 0.1135, 0.1373, 0.7159], ["Ti", 0.9762, 0.8258, 0.9411], ["O", 0.1733, 0.9819, 0.687], ["Ti", 0.4733, 0.3515, 0.6666], ["Ti", 0.8227, 0.6435, 0.7537], ["Ti", 0.5229, 0.4458, 0.7713], ["O", 0.369, 0.9529, 0.6869], ["O", 0.3311, 0.191, 0.9643], ["O", 0.84, 0.4737, 0.9208], ["O", 0.1286, 0.4719, 0.7486], ["O", 0.8875, 0.8701, 0.7452], ["O", 0.6279, 0.6254, 0.7477], ["Ti", 0.7848, 0.5309, 0.6842], ["Ti", 0.7301, 0.2587, 0.8199], ["O", 0.2786, 0.5982, 0.6448], ["Ti", 0.6872, 0.9746, 0.8639], ["O", 0.8457, 0.661, 0.7113], ["O", 0.2611, 0.171, 0.8065], ["O", 0.9775, 0.4956, 0.6466], ["O", 0.7067, 0.4732, 0.7683], ["Ti", 0.3151, 0.3103, 0.9423], ["O", 0.7068, 0.8478, 0.645], ["N", 0.6449, 0.169, 0.9201], ["O", 0.2615, 0.7401, 0.8495], ["O", 0.7123, 0.1382, 0.8483], ["O", 0.6296, 0.7892, 0.9618], ["O", 0.4813, 0.0363, 0.7641], ["O", 0.4965, 0.8897, 0.871], ["O", 0.0647, 0.9632, 0.8509], ["O", 0.0064, 0.6517, 0.7507], ["Ti", 0.1739, 0.3369, 0.7259], ["O", 0.017, 0.3127, 0.9107], ["O", 0.6479, 0.7174, 0.6983], ["O", 0.4575, 0.4843, 0.6467], ["N", 0.8768, 0.4396, 0.7005], ["O", 0.3066, 0.2836, 0.8617], ["O", 0.8115, 0.9659, 0.7021], ["O", 0.5101, 0.9963, 0.9591], ["B", 0.9073, 0.5443, 0.9459], ["O", 0.1724, 0.9747, 0.7613], ["Ti", 0.3434, 0.1012, 0.7825], ["Ti", 0.382, 0.9292, 0.8392], ["B", 0.4684, 0.9627, 0.6658], ["Ti", 0.4481, 0.4556, 0.8474], ["O", 0.1833, 0.3378, 0.9611], ["Ti", 0.5176, 0.8721, 0.7772], ["Ti", 0.1583, 0.1306, 0.6753], ["O", 0.5128, 0.057, 0.645], ["O", 0.3812, 0.5689, 0.8558], ["O", 0.6446, 0.3769, 0.6501], ["O", 0.2778, 0.7402, 0.7695], ["O", 0.6224, 0.5058, 0.8622], ["N", 0.8791, 0.6476, 0.9585], ["O", 0.0232, 0.4247, 0.8534], ["B", 0.2409, 0.9243, 0.6732], ["Ti", 0.1418, 0.7805, 0.7787], ["N", 0.196, 0.1635, 0.9103], ["Ti", 0.3739, 0.6954, 0.8821], ["Ti", 0.3906, 0.78, 0.7026], ["O", 0.9175, 0.818, 0.9029], ["N", 0.7335, 0.2026, 0.7781], ["O", 0.9947, 0.0038, 0.6531]]}, "structure_after_r2scan": {"lattice_angstrom": [[9.567, 5.524, 0.0], [-9.567, 5.524, 0.0], [0.0, 0.0, 46.077]], "sites_fractional": [["Ga", 0.9993, 0.504, 0.6078], ["Ga", 0.1681, 0.837, 0.6097], ["Ga", 0.9971, 0.0029, 0.6107], ["Ga", 0.1643, 0.331, 0.6074], ["Ga", 0.3277, 0.6644, 0.608], ["Ga", 0.3315, 0.1671, 0.6085], ["Ga", 0.4958, 0.5022, 0.6065], ["Ga", 0.667, 0.8371, 0.6066], ["Ga", 0.5028, 0.0084, 0.6072], ["Ga", 0.666, 0.3391, 0.6109], ["Ga", 0.8314, 0.6687, 0.6119], ["Ga", 0.8337, 0.1734, 0.6107], ["N", 0.1649, 0.6713, 0.5946], ["N", 0.3323, 0.0029, 0.5945], ["N", 0.1639, 0.1633, 0.5949], ["N", 0.3296, 0.4991, 0.5933], ["N", 0.4974, 0.8352, 0.5958], ["N", 0.4979, 0.334, 0.5951], ["N", 0.6663, 0.6677, 0.5952], ["N", 0.8349, 0.0075, 0.5952], ["N", 0.6704, 0.1761, 0.595], ["N", 0.8305, 0.5046, 0.5957], ["N", 0.998, 0.8354, 0.597], ["N", 0.0007, 0.3368, 0.5948], ["Ga", 0.1662, 0.6674, 0.5526], ["Ga", 0.3326, 0.0003, 0.5525], ["Ga", 0.1661, 0.1657, 0.5526], ["Ga", 0.3325, 0.4995, 0.5518], ["Ga", 0.4992, 0.8334, 0.5527], ["Ga", 0.5001, 0.3328, 0.5527], ["Ga", 0.6676, 0.6664, 0.5526], ["Ga", 0.8349, 0.0025, 0.5529], ["Ga", 0.6684, 0.1692, 0.5529], ["Ga", 0.8323, 0.5007, 0.5532], ["Ga", 0.9994, 0.8334, 0.5538], ["Ga", 0.9997, 0.3334, 0.5527], ["N", 0.0, 0.5, 0.5387], ["N", 0.1667, 0.8333, 0.5387], ["N", 0.0, 0.0, 0.5387], ["N", 0.1667, 0.3333, 0.5387], ["N", 0.3333, 0.6667, 0.5387], ["N", 0.3333, 0.1667, 0.5387], ["N", 0.5, 0.5, 0.5387], ["N", 0.6667, 0.8333, 0.5387], ["N", 0.5, 0.0, 0.5387], ["N", 0.6667, 0.3333, 0.5387], ["N", 0.8333, 0.6667, 0.5387], ["N", 0.8333, 0.1667, 0.5387], ["Ga", 0.0, 0.5, 0.4962], ["Ga", 0.1667, 0.8333, 0.4962], ["Ga", 0.0, 0.0, 0.4962], ["Ga", 0.1667, 0.3333, 0.4962], ["Ga", 0.3333, 0.6667, 0.4962], ["Ga", 0.3333, 0.1667, 0.4962], ["Ga", 0.5, 0.5, 0.4962], ["Ga", 0.6667, 0.8333, 0.4962], ["Ga", 0.5, 0.0, 0.4962], ["Ga", 0.6667, 0.3333, 0.4962], ["Ga", 0.8333, 0.6667, 0.4962], ["Ga", 0.8333, 0.1667, 0.4962], ["N", 0.1667, 0.6667, 0.4823], ["N", 0.3333, 1.0, 0.4823], ["N", 0.1667, 0.1667, 0.4823], ["N", 0.3333, 0.5, 0.4823], ["N", 0.5, 0.8333, 0.4823], ["N", 0.5, 0.3333, 0.4823], ["N", 0.6667, 0.6667, 0.4823], ["N", 0.8333, 1.0, 0.4823], ["N", 0.6667, 0.1667, 0.4823], ["N", 0.8333, 0.5, 0.4823], ["N", 0.0, 0.8333, 0.4823], ["N", 1.0, 0.3333, 0.4823], ["Ga", 0.1667, 0.6667, 0.4398], ["Ga", 0.3333, 1.0, 0.4398], ["Ga", 0.1667, 0.1667, 0.4398], ["Ga", 0.3333, 0.5, 0.4398], ["Ga", 0.5, 0.8333, 0.4398], ["Ga", 0.5, 0.3333, 0.4398], ["Ga", 0.6667, 0.6667, 0.4398], ["Ga", 0.8333, 1.0, 0.4398], ["Ga", 0.6667, 0.1667, 0.4398], ["Ga", 0.8333, 0.5, 0.4398], ["Ga", 0.0, 0.8333, 0.4398], ["Ga", 1.0, 0.3333, 0.4398], ["N", 0.0, 0.5, 0.4259], ["N", 0.1667, 0.8333, 0.4259], ["N", 0.0, 0.0, 0.4259], ["N", 0.1667, 0.3333, 0.4259], ["N", 0.3333, 0.6667, 0.4259], ["N", 0.3333, 0.1667, 0.4259], ["N", 0.5, 0.5, 0.4259], ["N", 0.6667, 0.8333, 0.4259], ["N", 0.5, 0.0, 0.4259], ["N", 0.6667, 0.3333, 0.4259], ["N", 0.8333, 0.6667, 0.4259], ["N", 0.8333, 0.1667, 0.4259], ["Ga", 0.0, 0.5, 0.3835], ["Ga", 0.1667, 0.8333, 0.3835], ["Ga", 0.0, 0.0, 0.3835], ["Ga", 0.1667, 0.3333, 0.3835], ["Ga", 0.3333, 0.6667, 0.3835], ["Ga", 0.3333, 0.1667, 0.3835], ["Ga", 0.5, 0.5, 0.3835], ["Ga", 0.6667, 0.8333, 0.3835], ["Ga", 0.5, 0.0, 0.3835], ["Ga", 0.6667, 0.3333, 0.3835], ["Ga", 0.8333, 0.6667, 0.3835], ["Ga", 0.8333, 0.1667, 0.3835], ["N", 0.1667, 0.6667, 0.3696], ["N", 0.3333, 1.0, 0.3696], ["N", 0.1667, 0.1667, 0.3696], ["N", 0.3333, 0.5, 0.3696], ["N", 0.5, 0.8333, 0.3696], ["N", 0.5, 0.3333, 0.3696], ["N", 0.6667, 0.6667, 0.3696], ["N", 0.8333, 1.0, 0.3696], ["N", 0.6667, 0.1667, 0.3696], ["N", 0.8333, 0.5, 0.3696], ["N", 0.0, 0.8333, 0.3696], ["N", 1.0, 0.3333, 0.3696], ["H", 0.3333, 1.0, 0.3474], ["H", 0.1667, 0.1667, 0.3474], ["H", 0.3333, 0.5, 0.3474], ["H", 0.5, 0.8333, 0.3474], ["H", 0.6667, 0.6667, 0.3474], ["H", 0.6667, 0.1667, 0.3474], ["H", 0.8333, 0.5, 0.3474], ["H", 0.0, 0.8333, 0.3474], ["H", 1.0, 0.3333, 0.3474], ["Ga", 0.0021, 0.4993, 0.9996], ["Ga", 0.1696, 0.837, 0.9974], ["Ga", 0.9961, 0.9934, 0.0006], ["Ga", 0.1687, 0.3298, 0.0008], ["Ga", 0.3328, 0.6618, 0.9999], ["Ga", 0.3334, 0.1644, 0.0031], ["Ga", 0.5022, 0.4961, 0.0002], ["Ga", 0.6669, 0.8285, 0.0005], ["Ga", 0.5044, 0.9985, 0.999], ["Ga", 0.6659, 0.3307, 0.0023], ["Ga", 0.841, 0.6616, 0.9985], ["Ga", 0.8348, 0.1632, 0.9992], ["N", 0.1683, 0.6683, 0.0123], ["N", 0.3371, 0.9977, 0.0135], ["N", 0.1622, 0.1607, 0.0145], ["N", 0.3359, 0.4978, 0.0145], ["N", 0.4989, 0.8298, 0.0135], ["N", 0.5005, 0.3325, 0.0155], ["N", 0.6725, 0.6619, 0.013], ["N", 0.831, 0.9964, 0.014], ["N", 0.6694, 0.1644, 0.0137], ["N", 0.8364, 0.4956, 0.0144], ["N", 0.0034, 0.8304, 0.0142], ["N", 0.0018, 0.3325, 0.013], ["Ga", 0.167, 0.6676, 0.0555], ["Ga", 0.3336, 0.9986, 0.056], ["Ga", 0.1653, 0.1657, 0.0566], ["Ga", 0.334, 0.5, 0.0565], ["Ga", 0.4996, 0.833, 0.056], ["Ga", 0.5002, 0.3341, 0.0572], ["Ga", 0.668, 0.6658, 0.0558], ["Ga", 0.833, 0.9996, 0.0563], ["Ga", 0.6669, 0.1659, 0.0561], ["Ga", 0.8342, 0.5003, 0.0564], ["Ga", 0.0006, 0.8327, 0.056], ["Ga", 1.0, 0.3334, 0.0559], ["N", 0.0, 0.5, 0.0703], ["N", 0.1667, 0.8333, 0.0703], ["N", 0.0, 0.0, 0.0703], ["N", 0.1667, 0.3333, 0.0703], ["N", 0.3333, 0.6667, 0.0703], ["N", 0.3333, 0.1667, 0.0703], ["N", 0.5, 0.5, 0.0703], ["N", 0.6667, 0.8333, 0.0703], ["N", 0.5, 0.0, 0.0703], ["N", 0.6667, 0.3333, 0.0703], ["N", 0.8333, 0.6667, 0.0703], ["N", 0.8333, 0.1667, 0.0703], ["Ga", 0.0, 0.5, 0.1127], ["Ga", 0.1667, 0.8333, 0.1127], ["Ga", 0.0, 0.0, 0.1127], ["Ga", 0.1667, 0.3333, 0.1127], ["Ga", 0.3333, 0.6667, 0.1127], ["Ga", 0.3333, 0.1667, 0.1127], ["Ga", 0.5, 0.5, 0.1127], ["Ga", 0.6667, 0.8333, 0.1127], ["Ga", 0.5, 0.0, 0.1127], ["Ga", 0.6667, 0.3333, 0.1127], ["Ga", 0.8333, 0.6667, 0.1127], ["Ga", 0.8333, 0.1667, 0.1127], ["N", 0.1667, 0.6667, 0.1266], ["N", 0.3333, 1.0, 0.1266], ["N", 0.1667, 0.1667, 0.1266], ["N", 0.3333, 0.5, 0.1266], ["N", 0.5, 0.8333, 0.1266], ["N", 0.5, 0.3333, 0.1266], ["N", 0.6667, 0.6667, 0.1266], ["N", 0.8333, 1.0, 0.1266], ["N", 0.6667, 0.1667, 0.1266], ["N", 0.8333, 0.5, 0.1266], ["N", 0.0, 0.8333, 0.1266], ["N", 1.0, 0.3333, 0.1266], ["Ga", 0.1667, 0.6667, 0.1691], ["Ga", 0.3333, 1.0, 0.1691], ["Ga", 0.1667, 0.1667, 0.1691], ["Ga", 0.3333, 0.5, 0.1691], ["Ga", 0.5, 0.8333, 0.1691], ["Ga", 0.5, 0.3333, 0.1691], ["Ga", 0.6667, 0.6667, 0.1691], ["Ga", 0.8333, 1.0, 0.1691], ["Ga", 0.6667, 0.1667, 0.1691], ["Ga", 0.8333, 0.5, 0.1691], ["Ga", 0.0, 0.8333, 0.1691], ["Ga", 1.0, 0.3333, 0.1691], ["N", 0.0, 0.5, 0.183], ["N", 0.1667, 0.8333, 0.183], ["N", 0.0, 0.0, 0.183], ["N", 0.1667, 0.3333, 0.183], ["N", 0.3333, 0.6667, 0.183], ["N", 0.3333, 0.1667, 0.183], ["N", 0.5, 0.5, 0.183], ["N", 0.6667, 0.8333, 0.183], ["N", 0.5, 0.0, 0.183], ["N", 0.6667, 0.3333, 0.183], ["N", 0.8333, 0.6667, 0.183], ["N", 0.8333, 0.1667, 0.183], ["Ga", 0.0, 0.5, 0.2255], ["Ga", 0.1667, 0.8333, 0.2255], ["Ga", 0.0, 0.0, 0.2255], ["Ga", 0.1667, 0.3333, 0.2255], ["Ga", 0.3333, 0.6667, 0.2255], ["Ga", 0.3333, 0.1667, 0.2255], ["Ga", 0.5, 0.5, 0.2255], ["Ga", 0.6667, 0.8333, 0.2255], ["Ga", 0.5, 0.0, 0.2255], ["Ga", 0.6667, 0.3333, 0.2255], ["Ga", 0.8333, 0.6667, 0.2255], ["Ga", 0.8333, 0.1667, 0.2255], ["N", 0.1667, 0.6667, 0.2394], ["N", 0.3333, 1.0, 0.2394], ["N", 0.1667, 0.1667, 0.2394], ["N", 0.3333, 0.5, 0.2394], ["N", 0.5, 0.8333, 0.2394], ["N", 0.5, 0.3333, 0.2394], ["N", 0.6667, 0.6667, 0.2394], ["N", 0.8333, 1.0, 0.2394], ["N", 0.6667, 0.1667, 0.2394], ["N", 0.8333, 0.5, 0.2394], ["N", 0.0, 0.8333, 0.2394], ["N", 1.0, 0.3333, 0.2394], ["H", 0.3333, 1.0, 0.2615], ["H", 0.1667, 0.1667, 0.2615], ["H", 0.3333, 0.5, 0.2615], ["H", 0.5, 0.8333, 0.2615], ["H", 0.6667, 0.6667, 0.2615], ["H", 0.6667, 0.1667, 0.2615], ["H", 0.8333, 0.5, 0.2615], ["H", 0.0, 0.8333, 0.2615], ["H", 1.0, 0.3333, 0.2615], ["N", 0.8901, 0.7415, 0.7918], ["O", 0.849, 0.1552, 0.9595], ["O", 0.0659, 0.2273, 0.8503], ["Ti", 0.8208, 0.8712, 0.8013], ["Ti", 0.6632, 0.3416, 0.9258], ["B", 0.5247, 0.0635, 0.9341], ["Ti", 0.162, 0.4936, 0.9312], ["O", 0.959, 0.9481, 0.9618], ["O", 0.3282, 0.185, 0.6501], ["O", 0.8296, 0.6831, 0.6532], ["Ti", 0.8793, 0.1457, 0.7794], ["B", 0.0106, 0.3055, 0.8394], ["O", 0.4325, 0.2616, 0.7603], ["B", 0.934, 0.685, 0.8151], ["N", 0.1137, 0.4092, 0.6954], ["O", 0.8442, 0.202, 0.6501], ["O", 0.394, 0.6161, 0.698], ["Ti", 0.8093, 0.8361, 0.6713], ["B", 0.596, 0.145, 0.7795], ["N", 0.0468, 0.6565, 0.8099], ["N", 0.2221, 0.6221, 0.9045], ["O", 0.9324, 0.2654, 0.8142], ["N", 0.7825, 0.885, 0.8421], ["N", 0.3883, 0.0292, 0.9211], ["N", 0.3692, 0.4658, 0.7487], ["Ti", 0.1396, 0.5815, 0.8307], ["O", 0.4819, 0.4895, 0.9588], ["O", 0.6022, 0.4528, 0.6988], ["O", 0.5263, 0.9343, 0.8145], ["N", 0.7336, 0.9424, 0.774], ["O", 0.1592, 0.3021, 0.6474], ["O", 0.654, 0.347, 0.9633], ["Ti", 0.7165, 0.8529, 0.7284], ["N", 0.3366, 0.3583, 0.6948], ["B", 0.7522, 0.5275, 0.8482], ["Ti", 0.0514, 0.0329, 0.7507], ["O", 0.3921, 0.0679, 0.8605], ["O", 0.7957, 0.0266, 0.8973], ["O", 0.2961, 0.434, 0.9121], ["Ti", 0.4947, 0.5372, 0.7148], ["N", 0.9903, 0.0431, 0.7953], ["O", 0.4827, 0.7006, 0.7853], ["Ti", 0.9033, 0.8312, 0.8643], ["Ti", 0.0602, 0.5446, 0.7222], ["O", 0.5333, 0.8455, 0.7328], ["Ti", 0.3036, 0.5721, 0.7731], ["N", 0.869, 0.666, 0.844], ["O", 0.2818, 0.9275, 0.8068], ["O", 0.3244, 0.6297, 0.9594], ["Ti", 0.1746, 0.285, 0.8902], ["Ti", 0.1158, 0.1078, 0.8272], ["B", 0.2823, 0.9475, 0.9393], ["O", 0.4958, 0.4613, 0.8084], ["O", 0.2012, 0.8491, 0.6487], ["O", 0.0184, 0.2012, 0.7524], ["O", 0.5141, 0.872, 0.6721], ["Ti", 0.9465, 0.3588, 0.671], ["N", 0.1721, 0.8664, 0.9555], ["O", 0.2058, 0.6981, 0.7069], ["O", 0.7586, 0.4164, 0.8364], ["Ti", 0.2754, 0.4702, 0.6678], ["Ti", 0.8366, 0.174, 0.9223], ["O", 0.0062, 0.5081, 0.9576], ["O", 0.5222, 0.7065, 0.9056], ["Ti", 0.4921, 0.6547, 0.943], ["O", 0.4897, 0.3144, 0.9108], ["O", 0.2149, 0.504, 0.8071], ["O", 0.5527, 0.1935, 0.8036], ["Ti", 0.3604, 0.1569, 0.8919], ["O", 0.1201, 0.1429, 0.7147], ["Ti", 0.9827, 0.8296, 0.9409], ["O", 0.1752, 0.9819, 0.6871], ["Ti", 0.4784, 0.3557, 0.6671], ["Ti", 0.8312, 0.6441, 0.753], ["Ti", 0.5347, 0.4469, 0.771], ["O", 0.3695, 0.9512, 0.6869], ["O", 0.3368, 0.1899, 0.9642], ["O", 0.8469, 0.4806, 0.9202], ["O", 0.137, 0.4735, 0.7488], ["O", 0.8995, 0.872, 0.7438], ["O", 0.6393, 0.6281, 0.7479], ["Ti", 0.7938, 0.5287, 0.6834], ["Ti", 0.74, 0.2593, 0.8201], ["O", 0.2869, 0.607, 0.6455], ["Ti", 0.6968, 0.9765, 0.8639], ["O", 0.8545, 0.6581, 0.7107], ["O", 0.2744, 0.1718, 0.8078], ["O", 0.9767, 0.4984, 0.6471], ["O", 0.7156, 0.4723, 0.7679], ["Ti", 0.3218, 0.3108, 0.9424], ["O", 0.7092, 0.8478, 0.6452], ["N", 0.6567, 0.1702, 0.9199], ["O", 0.2702, 0.7393, 0.8495], ["O", 0.7237, 0.1424, 0.849], ["O", 0.6301, 0.7887, 0.9618], ["O", 0.4891, 0.0394, 0.7642], ["O", 0.5066, 0.8874, 0.8706], ["O", 0.0765, 0.9627, 0.8508], ["O", 0.0152, 0.6522, 0.7506], ["Ti", 0.1825, 0.3419, 0.7257], ["O", 0.0242, 0.3105, 0.9105], ["O", 0.659, 0.7212, 0.6985], ["O", 0.462, 0.4874, 0.6467], ["N", 0.8828, 0.436, 0.7007], ["O", 0.3219, 0.2861, 0.8627], ["O", 0.8214, 0.9701, 0.7017], ["O", 0.5215, 0.9995, 0.9595], ["B", 0.9119, 0.5475, 0.9456], ["O", 0.1812, 0.977, 0.7612], ["Ti", 0.3533, 0.1028, 0.7821], ["Ti", 0.3908, 0.9292, 0.8391], ["B", 0.4734, 0.9667, 0.6665], ["Ti", 0.4595, 0.4551, 0.8472], ["O", 0.1873, 0.3361, 0.9609], ["Ti", 0.5326, 0.8784, 0.7773], ["Ti", 0.1614, 0.1307, 0.6745], ["O", 0.5126, 0.0581, 0.6451], ["O", 0.3897, 0.5662, 0.8556], ["O", 0.649, 0.3788, 0.6503], ["O", 0.2862, 0.742, 0.7689], ["O", 0.6325, 0.5055, 0.8622], ["N", 0.8862, 0.6525, 0.9586], ["O", 0.0329, 0.4242, 0.8529], ["B", 0.2415, 0.9229, 0.6732], ["Ti", 0.1499, 0.7811, 0.7783], ["N", 0.2036, 0.1604, 0.9101], ["Ti", 0.3832, 0.6934, 0.8815], ["Ti", 0.3991, 0.784, 0.7034], ["O", 0.9234, 0.8181, 0.9026], ["N", 0.7419, 0.1991, 0.7784], ["O", 0.9998, 0.0063, 0.6523]]}, "definitions": "The barrier for holes is the channel's valence edge less the insulator's, and that for electrons is the insulator's conduction edge less the channel's. By our own rule, the glass's valence edge passes over one filled level for every 20 anions, which in oxides usually puts it 0.2 to 0.7 eV under the highest, and with nitrogen can put it further. Its conduction edge passes over up to as many empty levels that are spread over fewer than ten atoms.", "run_times": ["r²SCAN and HSE06 on the channel's crystal (4 atoms): 11 s on 16 vCPUs (Intel Xeon).", "melt, quench and vibrations of the glass with PET-MAD, 6 runs (109 atoms): 2,207 to 2,312 s each on 4 vCPUs (AMD EPYC).", "r²SCAN relaxation of the glass in the DFT code, 6 runs (109 atoms): 179 to 1,024 s each on 16 vCPUs (AMD EPYC, Intel Xeon).", "levels of the glass in the DFT code, once with HSE06 and twice with dielectric-dependent PBE0, 6 runs (109 atoms): 311 to 602 s each on 16 vCPUs (AMD EPYC, Intel Xeon).", "melt and quench of the insulator on the channel with PET-MAD, 10 runs (299 atoms): 1,542 to 3,973 s each on 16 vCPUs (AMD EPYC).", "r²SCAN relaxation of the stack in the DFT code, 10 runs (389 atoms): 421 to 903 s each on 16 vCPUs (AMD EPYC, Intel Xeon)."]}